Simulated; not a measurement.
{"series": "Al in place of the oxide's cation, in a stack of monoclinic HfO₂(010) between Mo(110) electrodes, by its depth", "what_changes": "its depth", "about": "These values are gathered from the members' own records, and the series may have further members that aren't given here. A pair of members is compared in the methods that have both. The methods disagree on it if two put it in opposite orders, each by more than any stated margin, and it's otherwise too close to tell if one is within that margin. Signs are counted likewise. A percentage is null where the mean size is within the margin. Agreement between methods doesn't show that they're right.", "quantities": [{"quantity": "the formation energy at the electrode's Fermi level, with atoms from their elements, in eV", "methods_and_checks": ["Plane-wave PAW DFT, with waves that fade out about a cutoff of 510 eV and end at 561, a shifted 2×2×1 k-mesh and 0.2 eV of Gaussian smearing, extrapolated to none. The meta-GGA r²SCAN relaxed all the atoms, and so did the screened hybrid HSE06 for a defect that was put over 3.5 Å into the oxide. The other values, with the meta-GGA LAK's and the GGA PBEsol's, are single points on r²SCAN's structures. Each functional's last run had a search for lower electronic states, and a free spin unless a note says otherwise. A hybrid gives the oxide the widest gap of these, and is the least suited to the metal. Against 10 measured barriers for electrons, in stacks with stoichiometric interfaces, HSE06 was 1.34 eV off on average (42% of their size), mostly too low. That failed our check, as it did no better between like cases than predicting no change. Against 8 measured barriers for electrons, in stacks with oxidised interfaces, HSE06 was 0.80 eV off on average (25% of their size), mostly too low. That failed our check, as it did no better between like cases than predicting no change. A defect's shift of the barrier had the measured sign in 9 of 9 cases in HSE06, as a median over sites, though 7 of those medians were under 0.1 eV. No formation energy or size of a shift was checked. The cell is neutral, so any charge on the defect comes from the electrodes, whose Fermi level sets it. Every value is for this cell's 9.4 × 10¹³ defects per cm², with no correction to a lone defect. Inside the oxide that density favours smaller charges, lowers a positive defect's levels and raises a negative one's. No value has vibrations or temperature."], "members": [{"member": "2.9 Å from the electrode's outer plane at interface 1, where Hf84 had five O and one Mo", "note": "In r²SCAN O80 has left its site, 2.1 Å from the electrode's outer plane at interface 1, for a place 1.8 Å away and 1.8 Å from the electrode's outer plane at interface 1. So the values are of the defect together with that rearrangement.", "HSE06": 1.36, "LAK": 1.22, "r²SCAN": 1.39, "PBEsol": 1.44}, {"member": "5.5 Å from the electrode's outer plane at interface 1, in the monoclinic HfO₂, where Hf114 had seven O", "note": "Its charge state is −1 in HSE06 and LAK. In r²SCAN charge −1 is only 0.07 eV higher.", "HSE06": 2.03, "LAK": 1.96, "r²SCAN": 2.0}, {"member": "8.2 Å from the electrode's outer plane at interface 1, in the monoclinic HfO₂, where Hf138 had seven O", "note": "Its charge state is −1 in HSE06, LAK and r²SCAN.", "HSE06": 2.3, "LAK": 2.23, "r²SCAN": 2.27}, {"member": "10.4 Å from the electrode's outer plane at interface 1, in the monoclinic HfO₂, where Hf156 had seven O", "note": "Its charge state is −1 in HSE06, LAK and r²SCAN.", "HSE06": 2.36, "LAK": 2.26, "r²SCAN": 2.3}], "agreement": {"margin": 0.05, "all methods": {"on_each_member's_sign": {"agree": 4, "disagree": 0}, "on_each_pair's_order": {"agree": 5, "disagree": 0, "too_close_to_tell": 1}}, "LAK against HSE06": {"on_each_member's_sign": {"agree": 4, "disagree": 0}, "on_each_pair's_order": {"agree": 5, "disagree": 0, "too_close_to_tell": 1}, "mean_difference": -0.095, "mean_absolute_difference_as_percent_of_the_mean_size": 4.7, "mean_absolute_difference_in_changes_between_members_as_percent_of_their_mean_size": 7.3}, "r²SCAN against HSE06": {"on_each_member's_sign": {"agree": 4, "disagree": 0}, "on_each_pair's_order": {"agree": 5, "disagree": 0, "too_close_to_tell": 1}, "mean_difference": -0.0225, "mean_absolute_difference_as_percent_of_the_mean_size": 1.9, "mean_absolute_difference_in_changes_between_members_as_percent_of_their_mean_size": 8.3}}}]}